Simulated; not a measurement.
{"formula": "La2CoTiO6", "space_group": "P2_1/c", "property": "magnetic ordering temperature, exchange couplings and magnons", "method": {"name": "r²SCAN+U (U = 2.3 eV on Co and 1.4 eV on Ti) fit to collinear orders' energies, with a classical Monte Carlo", "program": "The DFT code and UppASD 6.0.2", "known_error": "On oxides and fluorides with a U it was mostly too low, and came within a quarter of the measured ordering temperature for 7 of 9 in our first test but only 1 of 11 in a second, where it gave 0.1 to 2 times the measured one, and it was far too high for a ferromagnetic iodide."}, "notes": ["The couplings are from the energies of collinear orders, with the relaxed crystal held. 17 runs were made, in cells of up to 40 atoms. The k-meshes have 16 to 36 points.", "The magnons are from linear spin-wave theory without anisotropy.", "The Curie–Weiss temperature is much rougher than an ordering temperature, and can have the wrong sign where couplings compete.", "A coupling's neighbours are the number of such pairs that an atom of its first site has, on average.", "With the same couplings, quantum spins S would have mean-field and Curie–Weiss temperatures (S + 1)/S times as large as these classical ones.", "With a U the couplings and magnons may still be too strong. Classical spins order too low, which can hide that in the temperature.", "The remaining notes are on the crystal's structure and ground state.", "In our tests on oxides, the gap in r²SCAN with a U missed measured ones by 0.5 eV on average, and was about as often too wide as too narrow.", "r²SCAN+U can choose the wrong magnetic order, or give one to a crystal that really has none."], "caution": "The crystal's structure or ground state is in some doubt; see the notes after the results.", "structure": {"cell": {"a": 5.561, "b": 5.64, "c": 9.643, "beta": 125.1}, "sites": [["La", "4e", 0.2579, 0.0412, 0.7495], ["Co", "2a", 0, 0, 0], ["Ti", "2d", 0.5, 0, 0.5], ["O", "4e", 0.177, 0.0213, 0.2587], ["O", "4e", 0.2615, 0.7026, 0.0419], ["O", "4e", 0.3445, 0.2192, 0.0452]], "relaxed_in": "r²SCAN+U (U = 2.3 eV on Co and 1.4 eV on Ti)", "starting_structure": "a calculated one from the Open Quantum Materials Database"}, "values": {"neel_temperature_K": 14, "mean_field_temperature_K": 18, "curie_weiss_temperature_K": -13, "model_keeps_the_order": true, "magnon_bandwidth_meV": 3.4, "fastest_magnon_speed_km_per_s": 2.0, "mean_spins_with_what_they_induce_μB": {"Co": 3.0}, "chief_couplings": [{"pair": "Co–Co", "distance_Å": 5.56, "neighbours": 2, "spins": "opposed", "J_meV": -0.1}, {"pair": "Co–Co", "distance_Å": 5.59, "neighbours": 4, "spins": "parallel", "J_meV": 0.07}, {"pair": "Co–Co", "distance_Å": 5.59, "neighbours": 4, "spins": "opposed", "J_meV": -0.03}, {"pair": "Co–Co", "distance_Å": 5.64, "neighbours": 2, "spins": "parallel", "J_meV": 0.17}, {"pair": "Co–Co", "distance_Å": 7.89, "neighbours": 2, "spins": "opposed", "J_meV": -0.6}, {"pair": "Co–Co", "distance_Å": 7.92, "neighbours": 2, "spins": "opposed", "J_meV": -1.3}]}, "ground_state": {"method": "r²SCAN+U", "program": "dft", "energy_above_hull_meV_per_atom": 0, "magnetic_order": "antiferromagnetic"}, "notes_on_the_results": {"notes": ["They are fitted to E = −Σ J e·e over pairs of unit vectors, so a positive J favours parallel spins. There are 6 couplings, out to 7.9 Å, which take in those of longer bonds. The fit misses the energies by 0.01 meV per spin, where those energies span 4.3 meV per spin.", "All of one atom's couplings add up to: Co +4.72 meV. In such a sum each counts as positive where it favours this order. In the model, parallel spins lie 4.1 meV per spin above this order, with the structure held.", "In the model this order is stable against every small turn, so no spiral, canting or other order lies lower.", "The remaining notes are on the crystal's structure and ground state.", "Learned potentials relaxed some other structures of this formula and put them higher, and DFT didn't calculate them, so one may still be lower."]}, "run_times": {"this_property": ["r²SCAN+U single point, 16 runs (spin-polarised): from 19 s (20 atoms, 36 k-points) to 44 s (40 atoms, 16 k-points) on 16 vCPUs, summing to 8.2 min.", "r²SCAN+U single point (20 atoms, 36 k-points, spin-polarised): 38 s on 4 vCPUs (AMD EPYC).", "UppASD, classical Heisenberg Monte Carlo temperature scan with the model's ground state and spin waves (4 spins and 32 couplings per cell, supercells of some thousands of spins): 33 s on 16 vCPUs (AMD EPYC).", "Together these used 2.4 vCPU-hours."]}}